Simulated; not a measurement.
{"film": "amorphous In–Ga–Zn oxide (In:Ga:Zn = 2:2:1)", "defect": "one added H", "method": "Plane-wave PAW DFT in VASP 6.6.1, with the potentials In_d, Ga_d_GW, Zn, O and H, at 450 eV, in a periodic amorphous cell of about 72 metal atoms, made self-consistent at the one k-point (¼, ¼, ¼). Each run begins with a rough one in PBEsol, which in a charged cell gives a BRMIX warning, as it starts from neutral atoms. Every run is a single point at a structure that r²SCAN relaxed in our DFT code, in a cell that a learned potential had quenched. A defect's structure is a minimum from a search about one site. It needn't be the lowest there, nor its charge the stable one. The cell has one defect for about 100 O, and a uniform background cancels any charge. Its O are matched to the perfect film's by the least movement, which also names any vacant site, and a distance from the defect is from the nearest of that site and its H. The O K edge is the absorption of X-rays by one O's 1s electron, in the dipole approximation, as the mean of three polarisations. The cell is made self-consistent, without spin, with a whole 1s electron or half of one taken from that O and from the cell, in the meta-GGA r²SCAN or LAK. With that density held, the empty levels are found at four special k-points. A line's energy is its level, plus the cost in total energy of the whole hole in the same functional, plus one constant for each method, which puts crystalline ZnO's highest peak at 537.6 eV, the median of seven published spectra, which span 1.1 eV. Lines are Gaussians, 1 eV wide at half height, and there are no vibrations or excitations of a second electron. Everything is for 528 to 548 eV. The edge is where the cross-section first reaches 0.25 Mb, the mean energy is weighted by it, and a peak is a maximum that stands out by 3% of the highest. An initial-state shift is the depth of r²SCAN's 1s level with no hole, less the mean in the perfect cell. For that, the levels of the half of the atoms that lie furthest from the defect are aligned with the perfect cell's. The O is the hydroxyl's, or at a vacancy the one within 4 Å whose level the vacancy changes most, up or down. It's compared with the O at the same site of the perfect film. A film's spectrum would be the mean over all its O. The initial-state shifts aren't corrected for the charged defect's periodic images or background. In, Ga and Zn count as bonded to O within 2.65, 2.35 and 2.5 Å, and to H within 2.45, 2.2 and 2.25, and H to O within 1.3.", "film's_making": "The film is modelled by 8 cubic, periodic and stoichiometric cells of 168 atoms, with no surface and no hydrogen of their own. A learned potential cooled each from a melt, at 10 K/ps from 1,900 to 700 K, at no pressure. r²SCAN relaxed the cells to zero pressure, though a cube keeps a shear stress of about 1 GPa, and aged them: it put a vacancy (neutral, and +2) or a proton at each O, or a hydride beside each metal atom, relaxed, undid that and relaxed again, and kept any form that was over 0.04 eV lower with no O–O or metal–metal bond. A wider search can still find lower ones. A sputtered or ALD film isn't made so, and its structure may differ.", "known_errors": "At three sites in r²SCAN with a whole hole, a 3×3×3 mesh in place of the four k-points changed the cross-section by 1% on average, and moved the edge and peaks by at most 0.1 eV, though a faint peak can come or go. No larger cell was tried, and no second code has repeated a spectrum.", "lab_check": "Six measured peaks of crystalline β-Ga₂O₃, In₂O₃ and Mg(OH)₂ were compared with our nearest ones. On the scale that we had fixed beforehand, from the highest peaks of ZnO and MgO, r²SCAN's with a whole hole were 1.0 eV off on average, or 30% of the peaks' spacing, which misses our bar of 15%. That matched different peaks of MgO, so after seeing the spectra we set the scale here on ZnO alone. On it the miss is 0.5 eV (15%) with a whole hole in either functional, which is no fresh test. Half a hole does as well on the oxides, but gives no separate first peak in the hydroxide. The heights weren't checked, and we found no measured spectrum of a film like these or of a defect.", "series": "O K edges: added H atoms in amorphous In–Ga–Zn oxide (In:Ga:Zn = 2:2:1)", "cell": {"name": "cell 4, site 114", "atoms_with_no_defect": "In28 Ga28 Zn14 O98", "side_Å": 13.07, "film's_density_g/cm³": 5.88}, "charge": "+1", "hydrogen_is": "a hydroxyl", "atoms_within_4_Å_of_the_defect_or_described_below,_by_their_numbers_in_this_cell,_xyz_in_Å": "H 168: 0.00 0.00 0.00; O 99: 0.59 -0.15 0.80; O 165: -0.73 0.37 -1.24; Ga 47: -0.18 2.09 -0.87; Ga 46: -0.06 -1.65 1.58; Zn 69: 0.42 -0.90 -2.15; Zn 61: -2.38 -0.39 -0.64; O 130: -1.44 -2.08 0.39; In 21: 2.55 0.53 0.33; O 92: 1.67 2.01 -0.83; O 155: -0.55 2.79 0.79; O 77: 2.37 -0.98 -1.53; O 133: -2.95 1.60 0.06; O 114: -0.20 -0.97 3.30; O 156: -0.27 -2.72 -2.20; O 73: 2.10 1.56 2.40; Ga 31: 0.64 2.72 2.22; O 109: 3.16 -1.34 1.05; O 118: 1.20 0.38 -3.53; O 74: -0.18 2.72 -2.66; O 105: 0.74 -3.21 2.08; Ga 37: 3.19 -2.29 -0.50", "about_this_form": ["The film doesn't go back once this defect is undone, so its changes include a lasting rearrangement."], "O": "atom 99", "is": "a hydroxyl's O", "neighbours_(and_how_many_O_each_metal_has)": "Ga at 1.82 Å (4 O), In at 2.13 Å (6 O); H at 1.010 Å", "from_the_defect_Å": 1.01, "in_the_perfect_film": "Ga at 1.82 Å (4 O), Ga at 1.97 Å (4 O), In at 2.13 Å (6 O), Zn at 2.30 Å (5 O)", "moved_from_there_Å": 0.39, "initial-state_shift_in_r²SCAN_eV": 0.3, "of_which_the_change_from_the_perfect_film_eV": 0.22, "absorption_in_the_perfect_film": {"cross-section_in_Mb_at_every_0.5_eV_from_528_eV": {"r²SCAN, whole hole": "0.00 0.00 0.00 0.00 0.00 0.00 0.01 0.04 0.11 0.22 0.37 0.66 0.97 1.12 1.04 0.89 0.81 0.72 0.67 0.71 0.77 0.75 0.77 0.81 0.77 0.72 0.65 0.53 0.43 0.41 0.44 0.47 0.43 0.38 0.37 0.42 0.44 0.41 0.36 0.36 0.36", "r²SCAN, half a hole": "0.00 0.00 0.00 0.00 0.00 0.01 0.03 0.08 0.13 0.20 0.32 0.54 0.87 1.06 1.03 0.90 0.82 0.77 0.73 0.82 0.93 0.94 0.97 0.98 0.95 0.90 0.83 0.70 0.57 0.55 0.59 0.58 0.52 0.47 0.49 0.53 0.52 0.47 0.45 0.44 0.42", "LAK, whole hole": "0.00 0.00 0.00 0.00 0.00 0.00 0.01 0.04 0.12 0.22 0.38 0.67 0.96 1.09 1.00 0.88 0.79 0.67 0.62 0.66 0.71 0.71 0.74 0.79 0.75 0.69 0.63 0.53 0.43 0.40 0.43 0.45 0.41 0.36 0.35 0.40 0.44 0.41 0.37 0.36 0.35"}, "peaks_in_eV_(and_Mb)": {"r²SCAN, whole hole": "534.5 (1.12), 539.5 (0.81), 543.5 (0.47), 545.9 (0.45)", "r²SCAN, half a hole": "534.6 (1.07), 539.4 (0.99), 543.2 (0.60), 545.6 (0.53)", "LAK, whole hole": "534.5 (1.09), 539.5 (0.79), 543.4 (0.45), 546.0 (0.44)"}, "edge_eV": {"r²SCAN, whole hole": 532.63, "r²SCAN, half a hole": 532.74, "LAK, whole hole": 532.6}, "mean_energy_eV": {"r²SCAN, whole hole": 539.06, "r²SCAN, half a hole": 539.46, "LAK, whole hole": 539.06}}, "absorption_with_the_defect": {"cross-section_in_Mb_at_every_0.5_eV_from_528_eV": {"r²SCAN, whole hole": "0.00 0.00 0.00 0.00 0.00 0.00 0.00 0.00 0.01 0.05 0.12 0.22 0.36 0.56 0.73 0.84 0.78 0.73 0.72 0.65 0.59 0.65 0.83 1.06 1.31 1.43 1.27 0.98 0.81 0.68 0.55 0.44 0.40 0.42 0.46 0.51 0.51 0.44 0.40 0.38 0.37", "r²SCAN, half a hole": "0.00 0.00 0.00 0.00 0.00 0.00 0.00 0.01 0.03 0.08 0.12 0.18 0.28 0.44 0.69 0.79 0.76 0.69 0.63 0.55 0.51 0.57 0.69 0.77 0.87 1.05 1.24 1.30 1.32 1.27 1.08 0.83 0.68 0.63 0.65 0.68 0.63 0.57 0.53 0.51 0.46", "LAK, whole hole": "0.00 0.00 0.00 0.00 0.00 0.00 0.00 0.00 0.01 0.04 0.11 0.20 0.34 0.53 0.68 0.83 0.80 0.72 0.71 0.64 0.56 0.61 0.77 1.01 1.28 1.40 1.26 0.99 0.80 0.69 0.57 0.46 0.40 0.41 0.45 0.49 0.50 0.45 0.40 0.38 0.37"}, "peaks_in_eV_(and_Mb)": {"r²SCAN, whole hole": "535.5 (0.84), 540.4 (1.43), 545.7 (0.52)", "r²SCAN, half a hole": "535.5 (0.79), 542.0 (1.33), 545.4 (0.68)", "LAK, whole hole": "535.6 (0.84), 540.5 (1.40), 545.8 (0.51)"}, "edge_eV": {"r²SCAN, whole hole": 533.64, "r²SCAN, half a hole": 533.88, "LAK, whole hole": 533.71}, "mean_energy_eV": {"r²SCAN, whole hole": 540.16, "r²SCAN, half a hole": 540.89, "LAK, whole hole": 540.22}}, "change_from_the_perfect_film_eV": {"edge": {"r²SCAN, whole hole": 1.01, "r²SCAN, half a hole": 1.13, "LAK, whole hole": 1.11}, "mean energy": {"r²SCAN, whole hole": 1.1, "r²SCAN, half a hole": 1.43, "LAK, whole hole": 1.16}}, "run_times": ["r²SCAN ground state, with core levels and field gradients, in VASP, 2 runs (168 to 169 atoms): 670 to 704 s each on 16 vCPUs (AMD EPYC).", "r²SCAN single point with a core hole, and its absorption at that density, in VASP, 2 runs (168 to 169 atoms): 1,931 to 2,404 s each on 16 vCPUs (AMD EPYC, Intel Xeon).", "r²SCAN single point with half a core hole, and its absorption at that density, in VASP, 2 runs (168 to 169 atoms): 2,920 to 3,024 s each on 16 vCPUs (AMD EPYC).", "LAK single point with a core hole, and its absorption at that density, in VASP, 2 runs (168 to 169 atoms): 1,587 to 1,716 s each on 16 vCPUs (AMD EPYC, Intel Xeon).", "LAK ground state, with core levels and field gradients, in VASP, 2 runs (168 to 169 atoms): 785 to 1,055 s each on 16 vCPUs (AMD EPYC, Intel Xeon)."]}